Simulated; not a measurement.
{"series": "Guests making the same hops into vacancies of amorphous WN, in which only the guest changes", "guest": "Pt", "host": "amorphous WN", "what": "One Pt atom on a site of W, hopping into a vacancy of that site's element beside it. A real glass needn't diffuse by vacancies, which can close up, above all when it's warm.", "method": "Plane-wave PAW DFT in our DFT code, in neutral cells at the host's own lattice, with a Gaussian smearing of 0.1 eV and no vibrational terms. r²SCAN relaxed the atoms to about 0.025 eV/Å, and ran climbing-image elastic bands to 0.06, at the one k-point (¼, ¼, ¼) and without the program's default test that a top has only one unstable direction. Its energies are single points with a search for lower electronic states, on a shifted 2×2×2 mesh, with a smooth cutoff centred on 570 eV, and are extrapolated to no smearing. PBEsol and RPBE have the same structures, scaled to the host's volume in that functional, with no relaxation or search of their own, so a very low barrier can come out negative. They start from r²SCAN's state, or for a foreign guest from V to Ni afresh, with a moment on it.", "search": "The learned potential PET-MAD-S 1.6 tried 24 random vacancies, each with up to three of its nearest like atoms. 24 stayed open at both ends of a hop with a barrier, and each took its easiest such hop. r²SCAN ran 12 of them for the host's own atom, and these are among those that it confirmed. So they aren't a fair sample of all its sites, and probably favour that atom over a guest. A guest starts from that atom's band. The potential also relaxed three bowed paths for it, and r²SCAN ran the lowest that went another way, if that was about as low. Other neighbours' hops, and the vacancy's way back round the guest, weren't tried.", "definitions": "The substitution energy is that of exchanging a host atom for the guest, with both elements as reservoirs. It and the binding count from any lower state to which the host relaxed once its atom was put back (host_settled_by_eV). A vacancy's formation energy is against its own element too. The binding is positive where the guest makes the vacancy cheaper to form. The barrier is the path's top over its start. The activation over the host's own atom is the guest's barrier, less that atom's on the same hop and less the binding. An element's reference is its crystal, relaxed in each functional: face-centred cubic Pt; body-centred cubic W. A rate is (kT/h) exp(−barrier/kT), with that prefactor assumed, for a guest that is already at the start. It ignores the hop back, and so is no rate of diffusion. Neighbours lie within 0.45 Å of the sum of the two covalent radii. Charges and volumes are Bader's, and are null where the program warned of unstable basins at or beside the guest, and for Be, whose charges proved erratic. Moments are Hirshfeld's, and in a host that is otherwise no magnet a small one on the cell alone may be an artefact. atoms_near lists those within 3.6 Å of the guest, by their x, y and z from it in Å. band is at the one k-point, and gives each image's distance of the guest from its start in Å, and its energy in eV. Of the other bands, an unfinished one was usually stopped as too high, so its top is no saddle, and one to no well ends under 0.05 eV below its top. band's_warnings are the program's own codes. estimated_change_at_a_relaxed_volume_eV comes from the pressures and the bulk modulus, and isn't included in any value.", "lab_check": "This sort of host hasn't been checked. In metallic glasses, changes between guests in the main method's mean activation over the host's own atom missed those in measured activation energies of diffusion by 105% of their size.", "known_errors": "Sites differ, and one guest's barriers in one host scatter by a median 60% of their mean. A missed path leaves a barrier too high. Twice as many bowed paths from another seed moved 48 barriers by a mean of 0.000 eV (0.0% of their mean size). Going from the one k-point to the mesh moved 1309 barriers of voids and vacancies by a mean of 0.05 eV (5% of their mean size), and a 3×3×3 mesh then moved 16 voids' barriers by a mean of 0.02 eV (1% of their mean size). VASP's r²SCAN, on the same structures, differed from 23 barriers by a mean of 0.005 eV (0.5% of their mean size). The test of a top's order left 13 voids' barriers unchanged, 12 of them in metallic glasses. Three more, in trial cells of nitrides, gave no comparison, as the repeat found a lower start. No larger cell was tried.", "the_host": {"cells": "3 periodic cells with no surface, chosen from four or five for a low energy and no strong Bragg peak, though so small a cell can be partly ordered or demixed. Learned potentials quenched them from the melt (NEP89, under 1 GPa, at about 200 and 500 K/ps; PET-MAD-S 1.6 at about 300 K/ps), with springs to keep hot anions from pairing. The learned PET-MAD-S 1.6 annealed each briefly and kept whichever of 360 or more local disturbances, swaps of unlike atoms among them, lowered it, and r²SCAN relaxed it to about zero stress. Such a glass can still settle further, and a deposited film can be more porous, less pure or crystalline.", "atoms_in_a_cell": {"N": 56, "W": 56}, "in_r²SCAN_without_spin": {"density_g_cm3": 14.01, "one_cell's_rough_bulk_modulus_GPa": 280, "states_at_the_Fermi_level_per_eV_and_atom": 0.3, "mean_Bader_charges_e": {"N": -1.47, "W": 1.47}}}, "over_the_hops": {"on_W_sites": {"substitution_energy_eV": {"count": 4, "mean": {"r²SCAN": 1.41, "PBEsol": 1.6, "RPBE": 1.22}, "r²SCAN's_range": [0.69], "r²SCAN's_standard_error": 0.33, "methods'_agreement_beyond_0.05_eV": {"on_each_member's_sign": {"agree": 4, "disagree": 0}, "on_each_pair's_order": {"agree": 6, "disagree": 0}}}, "activation_over_the_host's_own_atom_eV": {"count": 2, "mean": {"PBEsol": -0.41, "RPBE": -0.16}, "r²SCAN's_range": [0.02], "r²SCAN's_standard_error": 0.33, "methods'_agreement_beyond_0.05_eV": {"on_each_member's_sign": {"agree": 1, "disagree": 1}, "on_each_pair's_order": {"agree": 1, "disagree": 0}}}}}, "hops": [{"hop": 1, "cell": 1, "between_sites_of": "W", "no_binding": "Beside the vacancy the guest led to an arrangement that is lower for the host's own atom too, and that gain would count as binding.", "doubts": ["At the start, the guest lies over 1 Å from its place in the hop of the host's own atom."], "substitution_energy_eV": {"r²SCAN": 0.69, "PBEsol": 0.97, "RPBE": 0.53}, "barrier_of_the_host's_own_atom_eV": {"r²SCAN": 0.86, "PBEsol": 0.86, "RPBE": 0.79}, "vacancy's_formation_energy_with_no_guest_eV": {"PBEsol": 2.28, "RPBE": 1.37}, "in_r²SCAN": {"with_no_vacancy": {"distance_from_the_site_Å": 0.7, "neighbours": {"N": {"count": 2, "shortest_Å": 2.04, "mean_Å": 2.06}, "W": {"count": 10, "shortest_Å": 2.57, "mean_Å": 3.05}}, "charge_e": -0.12, "volume_Å³": 17.0, "moment_μB": 0.0}, "at_the_start": {"neighbours": {"N": {"count": 2, "shortest_Å": 2.0, "mean_Å": 2.02}, "W": {"count": 7, "shortest_Å": 2.68, "mean_Å": 2.97}}, "charge_e": -0.1, "volume_Å³": 18.3, "moment_μB": 0.0}, "at_the_top": {"neighbours": {"N": {"count": 2, "shortest_Å": 2.05, "mean_Å": 2.17}, "W": {"count": 5, "shortest_Å": 2.71, "mean_Å": 2.83}}, "charge_e": -0.07, "volume_Å³": 18.6, "moment_μB": 0.0}, "moving_most_across_the_top": "the guest", "at_the_end": {"neighbours": {"N": {"count": 3, "shortest_Å": 1.99, "mean_Å": 2.09}, "W": {"count": 8, "shortest_Å": 2.88, "mean_Å": 3.07}}, "charge_e": 0.2, "volume_Å³": 17.4, "moment_μB": 0.0}, "jump_Å": 3.24, "neighbours_left_behind": 5, "other_atoms_that_moved_over_1_Å": [], "band": [[0.0, 0.0], [0.2, 0.13], [0.7, 0.85], [1.2, 1.29], [1.6, 1.16], [2.1, 0.97], [2.5, 0.84], [2.8, 0.68], [2.8, 0.74], [3.1, 0.67], [3.2, 0.55]], "moved_with_spin": false, "rise_in_the_cell's_pressure_from_start_to_top_GPa": 0.15, "estimated_change_at_a_relaxed_volume_eV": {"barrier": -0.01}}}, {"hop": 2, "cell": 1, "between_sites_of": "W", "doubts": ["Some of these results are doubtful; see the notes after them."], "substitution_energy_eV": {"r²SCAN": 1.05, "PBEsol": 1.27, "RPBE": 0.8}, "activation_over_the_host's_own_atom_eV": {"r²SCAN": 0.02, "PBEsol": -0.19, "RPBE": 0.27}, "barrier_of_the_host's_own_atom_eV": {"r²SCAN": 0.85, "PBEsol": 0.78, "RPBE": 0.73}, "vacancy's_formation_energy_with_no_guest_eV": {"r²SCAN": 1.59, "PBEsol": 1.97, "RPBE": 1.27}, "in_r²SCAN": {"with_no_vacancy": {"distance_from_the_site_Å": 0.8, "neighbours": {"N": {"count": 2, "shortest_Å": 2.15, "mean_Å": 2.15}, "W": {"count": 6, "shortest_Å": 2.56, "mean_Å": 2.81}}, "charge_e": -0.35, "volume_Å³": 19.5, "moment_μB": 0.0}, "at_the_start": {"neighbours": {"N": {"count": 2, "shortest_Å": 2.16, "mean_Å": 2.18}, "W": {"count": 5, "shortest_Å": 2.66, "mean_Å": 2.84}}, "charge_e": -0.2, "volume_Å³": 19.3, "moment_μB": 0.0, "atoms_near": "N -0.58 -1.65 -1.28; N -0.60 -1.25 1.71; N 1.73 0.23 1.97; W -0.77 -0.12 -2.54; W 2.45 1.08 0.24; W -0.25 2.66 -0.62; W 0.66 1.89 1.92; N -2.74 0.50 0.26; N 3.01 -0.81 -0.56; N -0.26 2.12 -2.51; N -1.13 2.78 1.39; W 1.60 0.93 -2.82; N 1.58 2.97 0.32"}, "at_the_top": {"neighbours": {"N": {"count": 3, "shortest_Å": 1.98, "mean_Å": 2.08}, "W": {"count": 5, "shortest_Å": 2.57, "mean_Å": 2.99}}, "charge_e": 0.12, "volume_Å³": 18.4, "moment_μB": 0.0, "atoms_near": "N -1.67 0.95 0.49; N 0.60 -1.59 -1.28; N 0.42 -1.15 1.76; W 0.31 -0.02 -2.55; W 0.81 2.67 -0.61; W -2.53 0.59 -1.32; N -1.53 -2.55 0.33; N 0.02 2.90 1.42; W 1.77 1.99 1.91; W -1.08 -2.51 -1.96; N 2.81 0.29 1.87; N 0.76 2.19 -2.52; W 0.36 -3.08 1.48; N -1.48 0.88 -3.01; W -1.73 3.01 0.48"}, "moving_most_across_the_top": "the guest", "at_the_end": {"neighbours": {"N": {"count": 3, "shortest_Å": 1.98, "mean_Å": 2.08}, "W": {"count": 5, "shortest_Å": 2.57, "mean_Å": 2.99}}, "charge_e": 0.12, "volume_Å³": 18.4, "moment_μB": 0.0}, "jump_Å": 1.07, "neighbours_left_behind": 2, "other_atoms_that_moved_over_1_Å": [], "band": [[0.0, 0.0], [0.1, 0.02], [0.1, 0.07], [0.2, 0.14], [0.4, 0.25], [0.6, 0.36], [0.8, 0.45], [0.9, 0.52], [1.1, 0.53]], "band's_warnings": ["barrier_unreliable"], "moved_with_spin": false, "rise_in_the_cell's_pressure_from_start_to_top_GPa": -0.69, "estimated_change_at_a_relaxed_volume_eV": {"barrier": -0.01}}, "notes_on_the_results": {"doubts": ["The end lies under 0.05 eV below the top, on the band or in the single points, so the guest may fall straight back.", "At the end, the guest lies over 1 Å from its place in the hop of the host's own atom."]}}, {"hop": 3, "cell": 2, "between_sites_of": "W", "substitution_energy_eV": {"PBEsol": 2.19, "RPBE": 2.02}, "activation_over_the_host's_own_atom_eV": {"RPBE": -0.59}, "barrier_of_the_host's_own_atom_eV": {"r²SCAN": 1.75, "PBEsol": 1.77, "RPBE": 1.7}, "vacancy's_formation_energy_with_no_guest_eV": {"r²SCAN": 1.21, "PBEsol": 1.61, "RPBE": 0.85}, "in_r²SCAN": {"with_no_vacancy": {"distance_from_the_site_Å": 0.4, "neighbours": {"N": {"count": 4, "shortest_Å": 2.1, "mean_Å": 2.17}, "W": {"count": 7, "shortest_Å": 2.64, "mean_Å": 2.99}}, "charge_e": 0.26, "volume_Å³": 16.7, "moment_μB": 0.0}, "at_the_start": {"neighbours": {"N": {"count": 4, "shortest_Å": 2.0, "mean_Å": 2.1}, "W": {"count": 6, "shortest_Å": 2.8, "mean_Å": 3.09}}, "charge_e": 0.62, "volume_Å³": 17.3, "moment_μB": 0.0}, "at_the_top": {"neighbours": {"N": {"count": 4, "shortest_Å": 2.0, "mean_Å": 2.18}, "W": {"count": 5, "shortest_Å": 2.78, "mean_Å": 3.07}}, "charge_e": 0.49, "volume_Å³": 18.4, "moment_μB": 0.0}, "moving_most_across_the_top": "the guest", "at_the_end": {"neighbours": {"N": {"count": 4, "shortest_Å": 2.08, "mean_Å": 2.15}, "W": {"count": 6, "shortest_Å": 2.73, "mean_Å": 2.94}}, "charge_e": 0.24, "volume_Å³": 16.9, "moment_μB": 0.0}, "jump_Å": 2.89, "neighbours_left_behind": 7, "other_atoms_that_moved_over_1_Å": [], "band": [[0.0, 0.0], [0.2, 0.08], [0.7, -0.13], [1.1, -0.2], [1.6, -0.26], [1.5, -0.12], [1.9, -0.24], [2.2, -0.7], [2.6, -1.36], [2.9, -1.8]], "moved_with_spin": false, "rise_in_the_cell's_pressure_from_start_to_top_GPa": -0.15, "estimated_change_at_a_relaxed_volume_eV": {"barrier": 0.0}}}, {"hop": 4, "cell": 3, "between_sites_of": "W", "no_binding": "The guest's places with and without the vacancy are 1.0 Å apart, so the difference between two sites might count as binding.", "doubts": ["Some of these results are doubtful; see the notes after them."], "substitution_energy_eV": {"r²SCAN": 1.76, "PBEsol": 1.98, "RPBE": 1.52}, "barrier_of_the_host's_own_atom_eV": {"r²SCAN": 1.4, "PBEsol": 1.37, "RPBE": 1.48}, "vacancy's_formation_energy_with_no_guest_eV": {"r²SCAN": 0.33, "PBEsol": 0.96, "RPBE": -0.12}, "in_r²SCAN": {"with_no_vacancy": {"distance_from_the_site_Å": 0.6, "neighbours": {"N": {"count": 2, "shortest_Å": 1.98, "mean_Å": 2.02}, "W": {"count": 6, "shortest_Å": 2.61, "mean_Å": 2.81}}, "charge_e": -0.1, "volume_Å³": 17.1, "moment_μB": 0.0}, "at_the_start": {"neighbours": {"N": {"count": 2, "shortest_Å": 2.09, "mean_Å": 2.13}, "W": {"count": 6, "shortest_Å": 2.63, "mean_Å": 2.85}}, "charge_e": -0.32, "volume_Å³": 19.6, "moment_μB": 0.0}, "at_the_top": {"neighbours": {"N": {"count": 5, "shortest_Å": 2.0, "mean_Å": 2.17}, "W": {"count": 4, "shortest_Å": 2.88, "mean_Å": 3.06}}, "charge_e": 0.81, "volume_Å³": 15.2, "moment_μB": 0.0}, "moving_most_across_the_top": "the guest", "at_the_end": {"neighbours": {"N": {"count": 4, "shortest_Å": 2.02, "mean_Å": 2.05}, "W": {"count": 5, "shortest_Å": 2.74, "mean_Å": 2.98}}, "charge_e": 0.76, "volume_Å³": 15.0, "moment_μB": 0.0}, "jump_Å": 1.78, "neighbours_left_behind": 5, "other_atoms_that_moved_over_1_Å": ["N 2.0"], "band": [[0.0, 0.0], [0.1, 0.28], [0.2, 1.09], [0.5, 1.3], [1.0, 1.28], [1.1, 1.36], [1.1, 1.99], [1.4], [1.6, 2.18], [1.6, 2.35], [1.8, 2.25]], "moved_with_spin": false, "estimated_change_at_a_relaxed_volume_eV": {"barrier": -0.01}}, "notes_on_the_results": {"doubts": ["At the start, a host atom lies over 1 Å from its place in the hop of the host's own atom."]}}], "run_times": ["r²SCAN relaxations and elastic bands in our DFT code, for a hop into a vacancy, 7 runs (111 atoms): 33 to 90 s each on one H200.", "searches for lower electronic states, and single points in r²SCAN, PBEsol and RPBE, in our DFT code, 9 runs (111 to 112 atoms): 36 to 98 s each on one H200.", "a search for paths on the learned potential PET-MAD-S 1.6, 4 runs (111 atoms): 125 to 837 s each on 4 vCPUs (AMD EPYC).", "r²SCAN relaxations in our DFT code, of a guest on the host's site, 4 runs (112 atoms): 237 to 378 s each on 8 vCPUs (AMD EPYC).", "searches for lower electronic states, and single points in r²SCAN, PBEsol and RPBE, in our DFT code, 4 runs (112 atoms): 680 to 1,022 s each on 16 vCPUs (AMD EPYC).", "r²SCAN relaxations and elastic bands in our DFT code, for a hop into a vacancy (111 atoms): 690 s on 16 vCPUs (AMD EPYC).", "r²SCAN relaxation of an element's crystal in our DFT code, 2 runs (1 atoms): 10 to 20 s each on 8 vCPUs (AMD EPYC).", "PBEsol relaxation of an element's crystal in our DFT code, 2 runs (1 atoms): 7 to 20 s each on 8 vCPUs (AMD EPYC).", "RPBE relaxation of an element's crystal in our DFT code, 2 runs (1 atoms): 7 to 13 s each on 8 vCPUs (AMD EPYC).", "searches for lower electronic states, and single points in r²SCAN, PBEsol and RPBE, in our DFT code, 2 runs (112 atoms): 31 to 32 s each on one H100."]}